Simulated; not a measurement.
{"material": "amorphous As₂₃Ga₂₃Ge₂₁Se₃₃", "family": "infrared chalcogenide glasses", "design": {"base": "Se", "second": "Ga", "second_percent": 23, "third": "As", "third_percent": 23, "fourth": "Ge", "fourth_percent": 21}, "nominal_atomic_percent": {"As": 23.0, "Ga": 23.0, "Ge": 21.0, "Se": 33.0}, "method": "One cell of this glass, which learned potentials quenched from the melt and DFT then relaxed. One cell's values scatter about the glass's. The melts were cooled under a load, which was chosen to bring six trial glasses near their measured densities. So fast a quench leaves more disorder than a real glass has, and the composition may really crystallise or unmix. VASP then calculated the cells in r²SCAN+rVV10 at one k-point, without spin. A learned potential proposes how the ions follow a strain or a field, and directions in which it slides are pinned. That can leave one cell's modulus a fifth too high. The moduli are Voigt's averages, an upper bound. Neighbours are counted within 0.4 Å of the sum of their covalent radii but not across four-membered rings, and their means are over the atoms. The mean bond length averages each kind of bond's median. The formation energy is from the elements' crystals and molecules, with no correction. The electrons' responses are plain r²SCAN's. The spectrum is of independent electrons on a finer mesh, with the empty bands raised by HSE06's shift. Tauc's line is fitted where α is 100,000 to 400,000 per cm. The index is at 1550 nm, from that spectrum alone. The index leaves out the defects' absorption, below the Tauc gap or under 0.25 eV in r²SCAN. A nearly gapless cell's index can be a fifth from the others'.", "check_against_measurements": {"summary": "Against measurements on chalcogenide films and glasses, this method's mean error, and its root-mean-square error in a change, were: density 3% low and 4% (32 cases, and 1 with no value); Young's modulus 14% low and 20% (32 cases); index 7% high and 11% (18 cases); dielectric constant κ 4% high and 24% (8 cases, and 2 with no value); Tauc gap 22% low and 29% (27 cases). Over amorphous materials of all sorts, they were 1% high and 2% for 50 bond lengths, and 1% high and 13% for 53 coordination numbers. Between like materials the Tauc gap did no better than predicting no change. There were too few cases to judge dielectric constant κ. No formation energy or thermal conductivity was compared.", "properties": {"density": {"bar": "met", "least_change_taken_as_resolved": "10%"}, "Young's modulus": {"bar": "missed, with an error in a change of 20%, against a bar of 13% and 44% for predicting no change", "least_change_taken_as_resolved": "22%"}, "refractive index": {"bar": "missed, with an error in a change of 11%, against a bar of 3.5% and 22% for predicting no change", "least_change_taken_as_resolved": "13%"}, "mean bond length": {"bar": "missed, with an error in a change of 2.7% among films, against a bar of 2% and 22% for predicting no change", "least_change_taken_as_resolved": "4%"}, "mean coordination number": {"bar": "missed, with an error in a change of 13% (15% among films), against a bar of 10% and 69% for predicting no change", "least_change_taken_as_resolved": "17%"}}, "failed": {"Tauc gap, between like materials": "an error in a change of 29%, against a bar of 9% and 24% for predicting no change"}}, "atoms_in_the_cell": {"As": 23, "Ga": 23, "Ge": 21, "Se": 33}, "density_g_per_cm3": 4.862, "youngs_modulus_gpa": 39.785, "mean_coordination": 3.34, "mean_bond_length_angstrom": 2.471, "formation_energy_ev_per_atom": -0.236, "static_dielectric_constant": 15.592, "refractive_index": 3.363, "tauc_gap_ev": 1.019, "bulk_modulus_gpa": 28.948, "shear_modulus_gpa": 15.652, "electronic_dielectric_constant": 10.119, "hse06_gap_between_levels_at_gamma_ev": 0.889, "failures": [], "structure_from_the_learned_potential": {"cubic_cell_side_angstrom": 13.716, "positions_angstrom": {"As": [[3.686, 5.993, 12.346], [12.442, 3.703, 12.853], [10.402, 6.238, 6.325], [5.901, 4.213, 4.091], [3.191, 12.755, 12.386], [4.625, 13.498, 5.575], [6.261, 2.288, 2.566], [4.213, 11.485, 6.883], [1.899, 2.514, 7.861], [5.37, 6.278, 10.592], [11.786, 11.555, 4.257], [3.113, 9.314, 10.062], [11.315, 7.173, 4.187], [3.928, 9.02, 1.221], [7.196, 13.164, 8.389], [5.063, 8.003, 5.033], [7.639, 9.942, 10.389], [9.836, 3.778, 3.76], [7.07, 9.0, 8.222], [11.461, 5.217, 2.653], [2.501, 4.697, 8.782], [4.847, 3.191, 0.691], [0.806, 2.666, 11.978]], "Ga": [[1.528, 11.019, 9.229], [10.88, 3.678, 10.902], [8.02, 5.44, 3.992], [3.48, 1.313, 9.24], [9.413, 7.16, 11.38], [3.823, 10.995, 2.621], [9.795, 10.705, 9.659], [6.973, 11.385, 0.483], [9.188, 0.187, 12.084], [0.188, 5.634, 8.875], [0.66, 11.298, 7.009], [2.103, 7.848, 11.875], [1.68, 9.174, 0.16], [10.004, 6.275, 1.032], [0.221, 2.306, 9.594], [1.237, 11.448, 13.134], [12.024, 1.676, 0.458], [0.227, 10.594, 3.428], [2.384, 0.052, 4.514], [0.483, 3.251, 3.497], [12.53, 12.638, 11.274], [5.156, 4.026, 9.415], [9.386, 11.806, 3.552]], "Ge": [[6.852, 6.121, 0.632], [4.853, 8.036, 8.841], [6.608, 13.284, 3.923], [5.729, 9.475, 13.195], [11.976, 10.726, 6.557], [1.967, 4.676, 11.192], [3.892, 7.201, 2.927], [6.602, 11.149, 7.054], [5.069, 5.189, 2.055], [11.742, 0.413, 4.915], [5.313, 0.928, 7.715], [3.853, 10.13, 4.903], [2.554, 2.33, 1.296], [1.429, 6.746, 3.092], [6.962, 7.465, 12.217], [6.303, 11.964, 10.371], [10.67, 0.803, 8.149], [11.325, 8.352, 7.264], [4.407, 10.8, 11.532], [8.57, 2.887, 1.849], [13.482, 6.365, 4.996]], "Se": [[13.705, 10.547, 11.056], [9.363, 0.373, 4.25], [0.162, 6.475, 11.144], [9.098, 10.914, 1.393], [10.352, 11.781, 11.777], [8.107, 6.666, 6.054], [1.165, 4.718, 1.666], [10.112, 11.942, 7.597], [9.678, 0.903, 0.711], [0.111, 8.537, 1.949], [9.105, 5.168, 10.224], [10.872, 7.738, 13.116], [6.205, 3.159, 7.473], [7.337, 10.827, 4.753], [3.888, 6.945, 6.907], [9.408, 1.705, 10.254], [12.897, 1.38, 2.747], [2.748, 2.341, 3.852], [8.151, 7.319, 2.316], [1.468, 9.637, 5.317], [4.515, 2.463, 11.064], [11.023, 8.605, 9.643], [12.202, 3.858, 8.796], [8.554, 4.426, 13.696], [2.232, 13.205, 10.249], [13.665, 7.457, 7.265], [13.181, 13.288, 13.441], [6.874, 13.257, 12.38], [1.756, 12.334, 2.526], [0.862, 13.569, 6.288], [5.292, 12.67, 1.78], [12.798, 0.127, 9.213], [13.472, 4.099, 5.585]]}}, "structure_relaxed_by_dft": {"cubic_cell_side_angstrom": 13.657, "positions_angstrom": {"As": [[3.676, 5.985, 12.28], [12.412, 3.699, 12.793], [10.444, 6.167, 6.32], [5.843, 4.223, 4.065], [3.238, 12.794, 12.287], [4.692, 13.428, 5.477], [6.296, 2.255, 2.62], [4.211, 11.432, 6.799], [1.879, 2.541, 7.729], [5.364, 6.26, 10.527], [11.71, 11.616, 4.357], [3.127, 9.259, 10.019], [11.322, 7.203, 4.229], [3.881, 8.963, 1.174], [7.201, 13.094, 8.285], [5.018, 7.909, 4.889], [7.552, 9.904, 10.378], [9.872, 3.784, 3.811], [7.083, 8.934, 8.195], [11.484, 5.245, 2.681], [2.477, 4.692, 8.731], [4.939, 3.082, 0.696], [0.775, 2.561, 11.894]], "Ga": [[1.539, 10.936, 9.164], [10.848, 3.659, 10.859], [7.988, 5.398, 4.019], [3.45, 1.311, 9.095], [9.422, 7.111, 11.336], [3.782, 10.944, 2.576], [9.764, 10.607, 9.778], [6.936, 11.349, 0.496], [9.16, 0.187, 12.125], [0.17, 5.651, 8.846], [0.668, 11.26, 6.978], [2.042, 7.836, 11.835], [1.605, 9.242, 0.15], [9.955, 6.277, 1.107], [0.2, 2.254, 9.481], [1.313, 11.501, 13.052], [12.009, 1.702, 0.499], [0.169, 10.689, 3.402], [2.394, 0.04, 4.528], [0.562, 3.231, 3.418], [12.466, 12.587, 11.229], [5.108, 4.025, 9.339], [9.295, 11.825, 3.722]], "Ge": [[6.792, 6.118, 0.651], [4.836, 7.984, 8.728], [6.582, 13.266, 3.677], [5.706, 9.453, 13.127], [11.915, 10.665, 6.627], [1.985, 4.563, 11.144], [3.64, 7.118, 2.824], [6.59, 11.052, 6.996], [4.98, 5.161, 2.0], [11.679, 0.517, 5.014], [5.331, 0.939, 7.616], [3.813, 10.053, 4.832], [2.677, 2.014, 1.24], [1.115, 6.679, 2.613], [6.98, 7.464, 12.169], [6.292, 11.958, 10.284], [10.474, 0.738, 8.105], [11.296, 8.28, 7.316], [4.411, 10.798, 11.462], [8.608, 2.863, 1.909], [13.633, 6.488, 4.894]], "Se": [[0.009, 10.513, 11.026], [9.186, 0.384, 4.661], [0.143, 6.39, 11.145], [9.053, 10.996, 1.497], [10.32, 11.712, 11.871], [8.111, 6.516, 6.145], [1.371, 4.217, 1.381], [10.009, 11.781, 7.676], [9.692, 0.867, 0.817], [13.516, 8.859, 1.829], [9.015, 5.113, 10.211], [10.809, 7.744, 13.119], [6.295, 3.148, 7.466], [7.326, 10.653, 4.738], [3.886, 6.856, 6.791], [9.354, 1.676, 10.274], [12.801, 1.35, 2.801], [2.799, 2.268, 3.812], [8.063, 7.311, 2.366], [1.41, 9.625, 5.244], [4.404, 2.469, 10.979], [11.009, 8.532, 9.728], [12.138, 3.87, 8.733], [8.532, 4.404, 0.038], [2.223, 13.146, 10.127], [13.655, 7.511, 7.323], [13.127, 13.249, 13.404], [6.848, 13.225, 12.326], [1.739, 12.331, 2.524], [0.85, 13.556, 6.291], [5.133, 12.642, 1.582], [12.665, 0.093, 9.133], [13.432, 4.169, 5.457]]}}, "run_times": ["melt and quench on a learned NEP in LAMMPS, and an anneal on PET-MAD-S 1.6, 6 runs (100 atoms): 996 to 1,182 s each on 4 vCPUs (AMD EPYC).", "r²SCAN+rVV10 relaxation in VASP, 6 runs (100 atoms): 388 to 793 s each on 16 vCPUs (AMD EPYC, Intel Xeon).", "r²SCAN response to a field in VASP, 4 runs (100 atoms): 1,309 to 1,713 s each on 16 vCPUs (AMD EPYC).", "r²SCAN+rVV10 force constants in VASP, 4 runs (100 atoms): 352 to 1,082 s each on 16 vCPUs (AMD EPYC, Intel Xeon).", "r²SCAN+rVV10 elastic constants in VASP, 6 runs (100 atoms): 592 to 1,141 s each on 16 vCPUs (AMD EPYC).", "HSE06 levels in VASP, 4 runs (100 atoms): 139 to 190 s each on 16 vCPUs (AMD EPYC).", "r²SCAN optical spectrum in VASP, 4 runs (100 atoms): 360 to 567 s each on 16 vCPUs (AMD EPYC)."]}